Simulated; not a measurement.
{"formula": "Y2Co3Ru3B4", "space_group": "P2/m", "property": "electric field gradients and quadrupole couplings", "method": {"name": "r²SCAN", "program": "dft", "known_error": "In our tests on 74 crystals, none a known magnet or with a U, 83 quadrupole couplings lay typically 10% from the measured ones, but small ones can be far off, and in four salts with nearly degenerate d orbitals Fe's Mössbauer splittings were mostly 1.6 to 3 times too large."}, "notes": ["The gradients are for atoms at rest. Vzz is the tensor's principal value of largest size. A coupling is the size of eQVzz/h, for the isotope's tabulated quadrupole moment Q (Stone, IAEA, INDC(NDS)-0833, 2021). A site's number counts its element's sites in the structure's order.", "The gradients are those of the magnetic state, whose order, uneven filling of the orbitals or slight distortion can give a site a gradient or an asymmetry that the structure's symmetry forbids. Where it makes a site's atoms differ, the largest is given. An NQR line leaves out the hyperfine field of that order, which would split it.", "The remaining notes are on the crystal's structure and ground state.", "r²SCAN puts the magnetic metals Cr, Fe and Co too low in energy beside many of their compounds, so one that has been made can seem unstable, most of all where that element is among its competing phases.", "r²SCAN can give a metal moments that are too large, or that the real one lacks, and can choose the wrong order."], "caution": "Some of these results are doubtful; see the notes after them.", "structure": {"cell": {"a": 5.127, "b": 3.012, "c": 9.339, "beta": 92.09}, "sites": [["Y", "2m", 0.2623, 0, 0.2421], ["Co", "1b", 0, 0.5, 0], ["Co", "1e", 0.5, 0.5, 0], ["Co", "1f", 0, 0.5, 0.5], ["Ru", "1h", 0.5, 0.5, 0.5], ["Ru", "2n", 0.2331, 0.5, 0.7552], ["B", "2m", 0.2432, 0, 0.5863], ["B", "2m", 0.2451, 0, 0.9258]], "relaxed_in": "r²SCAN", "starting_structure": "a calculated one, made by putting other elements into a structure from the Materials Project or the Crystallography Open Database and relaxing it with the learned potential PET-OMat"}, "values": {"sites": {"Y": {"Vzz_1e21_V_per_m2": 11.7, "asymmetry": 0.46}, "Co1": {"Vzz_1e21_V_per_m2": -4.76, "asymmetry": 0.67, "isotope": "59Co", "quadrupole_coupling_size_MHz": 48.4, "highest_NQR_line_MHz": 9.88}, "Co2": {"Vzz_1e21_V_per_m2": -4.57, "asymmetry": 0.93, "isotope": "59Co", "quadrupole_coupling_size_MHz": 46.4, "highest_NQR_line_MHz": 9.03}, "Co3": {"Vzz_1e21_V_per_m2": -3.1, "asymmetry": 0.95, "isotope": "59Co", "quadrupole_coupling_size_MHz": 31.5, "highest_NQR_line_MHz": 6.08}, "Ru1": {"Vzz_1e21_V_per_m2": -3.9, "asymmetry": 0.89, "isotope": "101Ru", "quadrupole_coupling_size_MHz": 43.4, "highest_NQR_line_MHz": 11.7}, "Ru2": {"Vzz_1e21_V_per_m2": -5.71, "asymmetry": 0.84, "isotope": "101Ru", "quadrupole_coupling_size_MHz": 63.5, "highest_NQR_line_MHz": 17.3}, "B1": {"Vzz_1e21_V_per_m2": 0.37, "asymmetry": 0.44, "Vzz_axis": "at 46° to its shortest bond (to Co)", "isotope": "11B", "quadrupole_coupling_size_MHz": 0.36, "highest_NQR_line_MHz": 0.186}, "B2": {"Vzz_1e21_V_per_m2": 0.33, "asymmetry": 0.6, "Vzz_axis": "along a", "isotope": "11B", "quadrupole_coupling_size_MHz": 0.323, "highest_NQR_line_MHz": 0.171}}}, "ground_state": {"method": "r²SCAN", "program": "dft", "energy_above_hull_meV_per_atom": 36, "magnetic_order": "ferrimagnetic"}, "notes_on_the_results": {"notes": ["By Löwdin's projections, B1's p orbital along the axis of Vzz holds 0.85 electrons, and the two across it 0.88 each on average; B2's p orbital along the axis of Vzz holds 0.87 electrons, and the two across it 0.91 each on average. These counts move charge from anions to cations, so they compare only between sites with like neighbours, and to about 0.03 electron. In our tests an imbalance of under 0.2 electron followed the gradient poorly.", "At Y, Co1, Co2, Co3, Ru1 and Ru2, a coarser mesh of k-points may change the gradient by up to a quarter, or by 0.04 × 10²¹ V/m² where it is small.", "Where the asymmetry is near 1, Vzz's sign and axis say little."]}, "run_times": {"this_property": ["r²SCAN single point with electric field gradients, 2 runs (12 atoms, spin-polarised): 59 s (616 k-points) and 1.9 min (1,260 k-points) on 16 vCPUs (AMD EPYC).", "r²SCAN single point (12 atoms, 616 k-points, spin-polarised): 67 s on 16 vCPUs (AMD EPYC).", "Together these used 64 vCPU-minutes."]}}